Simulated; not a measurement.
{"formula": "Sr2ScGaO5", "space_group": "Cmc2_1", "property": "electric field gradients and quadrupole couplings", "method": {"name": "r²SCAN", "program": "dft", "known_error": "In our tests on 74 crystals, 83 quadrupole couplings of various elements lay typically 10% from the measured ones, and within 25% four times in five, though small ones can be far off."}, "notes": ["The gradients are for atoms at rest. Vzz is the tensor's principal value of largest size. A coupling is the size of eQVzz/h, for the isotope's tabulated quadrupole moment Q (Stone, IAEA, INDC(NDS)-0833, 2021). A site's number counts its element's sites in the structure's order.", "The remaining notes are on the crystal's structure and ground state.", "The gap in r²SCAN is typically 20 to 30% too narrow, by our tests."], "caution": "The crystal's structure or ground state is in some doubt; see the notes after the results.", "structure": {"cell": {"a": 3.283, "b": 14.19, "c": 10.525}, "sites": [["Sr", "4a", 0, 0.1068, 0], ["Sr", "4a", 0, 0.1369, 0.364], ["Sc", "4a", 0, 0.2146, 0.6515], ["Ga", "4a", 0, 0.4498, 0.2341], ["O", "4a", 0, 0.0479, 0.6465], ["O", "4a", 0, 0.2863, 0.0243], ["O", "4a", 0, 0.3194, 0.2836], ["O", "4a", 0, 0.3522, 0.6749], ["O", "4a", 0, 0.496, 0.8897]], "relaxed_in": "r²SCAN", "starting_structure": "a calculated one from the Alexandria database"}, "values": {"sites": {"Sr1": {"Vzz_1e21_V_per_m2": -9.66, "asymmetry": 0.22, "isotope": "87Sr", "quadrupole_coupling_size_MHz": 71.2, "highest_NQR_line_MHz": 11.8}, "Sr2": {"Vzz_1e21_V_per_m2": 1.24, "asymmetry": 0.3, "isotope": "87Sr", "quadrupole_coupling_size_MHz": 9.15, "highest_NQR_line_MHz": 1.51}, "Sc": {"Vzz_1e21_V_per_m2": 2.72, "asymmetry": 0.67, "isotope": "45Sc", "quadrupole_coupling_size_MHz": 14.5, "highest_NQR_line_MHz": 2.95}, "Ga": {"Vzz_1e21_V_per_m2": 6.6, "asymmetry": 0.59, "Vzz_axis": "at 85° to its shortest bond (to O)", "isotope": "69Ga", "quadrupole_coupling_size_MHz": 27.3, "highest_NQR_line_MHz": 14.4}, "O1": {"Vzz_1e21_V_per_m2": 8.01, "asymmetry": 0.35, "isotope": "17O", "quadrupole_coupling_size_MHz": 4.96, "highest_NQR_line_MHz": 1.45}, "O2": {"Vzz_1e21_V_per_m2": 1.39, "asymmetry": 0.36, "isotope": "17O", "quadrupole_coupling_size_MHz": 0.859, "highest_NQR_line_MHz": 0.252}, "O3": {"Vzz_1e21_V_per_m2": 4.15, "asymmetry": 0.38, "isotope": "17O", "quadrupole_coupling_size_MHz": 2.57, "highest_NQR_line_MHz": 0.752}, "O4": {"Vzz_1e21_V_per_m2": 1.53, "asymmetry": 0.23, "isotope": "17O", "quadrupole_coupling_size_MHz": 0.945, "highest_NQR_line_MHz": 0.281}, "O5": {"Vzz_1e21_V_per_m2": 7.03, "asymmetry": 0.04, "isotope": "17O", "quadrupole_coupling_size_MHz": 4.35, "highest_NQR_line_MHz": 1.31}}}, "ground_state": {"method": "r²SCAN", "program": "dft", "energy_above_hull_meV_per_atom": 64, "magnetic_order": "none"}, "notes_on_the_results": {"notes": ["By Löwdin's projections, Ga's p orbital along the axis of Vzz holds 0.43 electrons, and the two across it 0.45 each on average. These counts move charge from anions to cations, so they compare only between sites with like neighbours, and to about 0.03 electron. In our tests an imbalance of under 0.2 electron followed the gradient poorly.", "The remaining notes are on the crystal's structure and ground state.", "The crystal lies 64 meV per atom above another structure of this formula, one from the Materials Project in space group Ima2."]}, "run_times": {"this_property": ["r²SCAN single point with electric field gradients (18 atoms, 180 k-points): 31 s on 4 vCPUs (AMD EPYC).", "r²SCAN single point (18 atoms, 180 k-points): 46 s on 4 vCPUs (AMD EPYC).", "Together these used 5.1 vCPU-minutes."]}}